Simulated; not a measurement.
{"formula": "CaMg2OsH8", "space_group": "P-3m1", "property": "spin–orbit splittings at the band edges", "method": {"name": "r²SCAN with spin–orbit coupling", "program": "dft", "known_error": "In our tests on 11 semiconductors with no atom heavier than tellurium, r²SCAN's split-off energies were typically 5% under the measured ones (in Carrier and Wei, arXiv:cond-mat/0403409), while its gaps are usually too narrow, and its spin splittings have had only one test against measurement (Sakano et al., arXiv:1205.3005)."}, "notes": ["The bands, and so the gap, were made self-consistent with spin–orbit coupling, with no atom moved.", "The crystal has an inversion, which with time reversal keeps every level twofold, so no band's spins are split.", "The remaining notes are on the crystal's structure and ground state.", "The gap in r²SCAN is typically 20 to 30% too narrow, by our tests."], "values": {"r²SCAN_gap_without_the_coupling_eV": 3.42, "r²SCAN_gap_with_the_coupling_eV": 3.45, "valence_top_at": "Γ", "conduction_bottom_at": "M", "valence_spin_splitting_meV": 0, "valence_spin_splitting_coefficient_α_eV_Å": 0, "conduction_spin_splitting_meV": 0, "conduction_spin_splitting_coefficient_α_eV_Å": 0}, "structure": {"cell": {"a": 4.605, "c": 6.298}, "sites": [["Ca", "1a", 0, 0, 0], ["Mg", "2d", "1/3", "2/3", 0.3631], ["Os", "1b", 0, 0, 0.5], ["H", "2d", "1/3", "2/3", 0.0635], ["H", "6i", 0.1683, 0.8317, 0.6632]], "relaxed_in": "r²SCAN", "starting_structure": "a calculated one, made by putting other elements into a structure from the Materials Project or the Crystallography Open Database and relaxing it with the learned potential PET-OMat"}, "ground_state": {"method": "r²SCAN", "program": "dft", "energy_above_hull_meV_per_atom": 14, "magnetic_order": "none"}, "notes_on_the_results": {"notes": ["Without the coupling, neither edge is a threefold level that lies clear of the other bands, so no split-off energy is given."]}, "run_times": {"this_property": ["r²SCAN+SOC single point with band energies (12 atoms, 100 k-points, with a search for the band edges over many further k-points): 4 s on 16 vCPUs (Intel Xeon)."]}}